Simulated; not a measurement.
{"formula": "TlEu2Se3", "space_group": "Immm", "property": "relaxed structure and formation energy", "method": {"name": "r²SCAN+rVV10", "program": "dft"}, "notes": ["A learned potential took the relaxation's first steps, and DFT finished it. No distortion of lower symmetry was looked for, except any that an order of spins or orbitals brings, so the crystal may be unstable against one.", "The values with spin–orbit coupling rest on a further run, with no atom moved and the spins started along c. All the others leave it out.", "The hull is built from a list of measured and predicted phases of these elements, in the same method. Most of those were relaxed by a learned potential and then loosely by DFT, which in a few left the potential's cell as it was.", "Without spin–orbit coupling, which lowers free atoms of Tl, Pb, Bi and Po, the cohesive energy is too high.", "The states at the Fermi level are averaged over about 0.1 eV.", "A label such as Se1 counts that element's sites, in the structure's order.", "Our list of phases has no other structure of this formula, so none was compared.", "r²SCAN puts Eu's filled 4f levels too high, which narrows the gap of a compound of divalent Eu or closes it, and its volume can be 5% too small."], "caution": "Some of these results are doubtful; see the notes after them.", "structure": {"cell": {"a": 4.326, "b": 6.03, "c": 13.277}, "sites": [["Tl", "2a", 0, 0, 0], ["Eu", "4i", 0, 0, 0.3359], ["Se", "2d", 0.5, 0, 0.5], ["Se", "4j", 0.5, 0, 0.1831]], "relaxed_in": "r²SCAN+rVV10", "before_relaxation": {"source": "a guess, made by putting other elements into another crystal's structure, and relaxing or resizing it with learned potentials", "space_group": "Immm", "cell": {"a": 4.385, "b": 6.114, "c": 13.361}, "sites": [["Tl", "2a", 0, 0, 0], ["Eu", "4i", 0, 0, 0.3349], ["Se", "2d", 0.5, 0, 0.5], ["Se", "4j", 0.5, 0, 0.1845]]}}, "values": {"formation_energy_eV_per_atom": -1.735, "energy_above_hull_meV_per_atom": 5, "cohesive_energy_eV_per_atom": 4.28, "band_gap_eV": 0.0, "states_at_fermi_level_per_eV_per_atom": 1.15, "unenhanced_sommerfeld_coefficient_mJ_per_K2_per_mol_of_atoms": 2.71, "density_g_per_cm3": 7.15, "volume_Å3_per_atom": 28.86, "magnetic_order": "ferromagnetic", "kind_of_order_is_decided_in_this_method": false, "net_moment_μB_per_formula_unit": 13.24, "formation_energy_with_spin_orbit_eV_per_atom": -1.726, "band_gap_with_spin_orbit_eV": 0.0, "states_at_fermi_level_with_spin_orbit_per_eV_per_atom": 1.17, "dimensions_of_bonding": 3, "is_polar": false, "nearest_neighbours_Å": {"Eu–Se": 2.97, "Tl–Se": 3.01}, "neighbours": {"Tl": "6 Se (2 at 3.01 and 4 at 3.25 Å) [TlSe₆ octahedron, angles 83 to 97°]", "Eu": "6 Se (2 at 2.97, 2 at 3.03 and 2 at 3.07 Å) [EuSe₆ octahedron, angles 87 to 94°]", "Se1": "2 Tl at 3.01 Å and 4 Eu at 3.07 Å", "Se2": "4 Eu (2 at 2.97 and 2 at 3.03 Å) and 2 Tl at 3.25 Å"}, "lowest_mixture_of_other_formulas": [{"formula": "TlEu3Se4", "space_group": "P6_3/mmc", "share_of_atoms": 0.889, "formation_energy_eV_per_atom": -1.91, "structure_is_by_analogy": true}, {"formula": "TlSe", "space_group": "I4/mcm", "share_of_atoms": 0.111, "formation_energy_eV_per_atom": -0.371, "structure_is_from": "the Materials Project"}], "energy_above_that_mixture_meV_per_atom": 5}, "notes_on_the_results": {"notes": ["Through its 6 Se, Tl shares edges with 2 Tl and 10 Eu, and corners with 2 Tl (Tl–Se–Tl 180°) and 4 Eu. Through its 6 Se, Eu shares edges with 5 Tl and 7 Eu, and corners with 2 Tl and 4 Eu (Eu–Se–Eu 170 to 180°).", "The formation energy is relative to hcp Tl, distorted bcc Eu (antiferromagnetic in r²SCAN+rVV10) and trigonal Se.", "The relaxed crystal is itself among the listed phases, one built by analogy with a form of NaSm₂Se₃.", "The magnetic order is undecided, since the lowest states are too close to rank with confidence.", "r²SCAN+rVV10 can choose the wrong magnetic order in a metal."], "on_the_method": {"known_error": "On compounds with a large volume per atom in our tests, it missed measured formation enthalpies by 0.06 eV per atom and volumes by 1.7% on average. Its competing phases and elements may have used any of our builds. Put on one zero, their energies agreed within 0.13 meV per atom in nine of ten, but about one magnetic run in fifty ended in another state."}}, "run_times": {"relaxation_and_ground_state": ["The learned potential PET-OMat, first guess at the structure, which DFT may not use (6 atoms): 12 s on 4 vCPUs (AMD EPYC).", "r²SCAN+rVV10 single point, 5 runs (6 atoms, spin-polarised): from 55 s (200 k-points, light settings) to 94 s (48 k-points) on 4 vCPUs (Intel Xeon), summing to 6.0 min.", "r²SCAN+rVV10 single point, 3 runs (spin-polarised): from 39 s (12 atoms, 100 k-points, light settings) to 76 s (6 atoms, 576 k-points) on 16 vCPUs (Intel Xeon), summing to 3.0 min.", "r²SCAN+rVV10 relaxation (6 atoms, 240 k-points, spin-polarised, 4 steps): 73 s on 16 vCPUs (Intel Xeon).", "r²SCAN+rVV10 single point (6 atoms, 200 k-points, spin-polarised, light settings): 26 s on 4 vCPUs (Intel Xeon).", "r²SCAN+rVV10 single point, 8 runs (12 atoms, spin-polarised): from 11 s (120 k-points, light settings) to 63 s (288 k-points) on 16 vCPUs (Intel Xeon), summing to 2.7 min.", "r²SCAN+rVV10 relaxation (12 atoms, 288 k-points, spin-polarised, 4 steps): 62 s on 16 vCPUs (Intel Xeon).", "r²SCAN+rVV10 single point with band energies, 3 runs (6 atoms, 576 k-points, spin-polarised): from 56 s (bands at 11 k-points) to 90 s (bands at 220 k-points) on 16 vCPUs (Intel Xeon), summing to 3.9 min.", "r²SCAN+rVV10 single point with density of states (6 atoms, 135 k-points, 1,080-point k-mesh for the density of states, spin-polarised): 40 s on 16 vCPUs (Intel Xeon).", "r²SCAN+rVV10+SOC single point with density of states (6 atoms, 135 k-points, 1,080-point k-mesh for the density of states): 48 s on 16 vCPUs (Intel Xeon).", "Together these used 4.0 vCPU-hours."]}}